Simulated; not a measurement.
{"formula": "SmFeSb3", "space_group": "Pbcm", "property": "band gap", "method": {"name": "HSE06, without phonons or spin–orbit coupling", "program": "our DFT code", "known_error": "In our tests HSE06 gave no result for about one crystal in 500."}, "notes": ["The remaining notes are on the crystal's structure and ground state.", "Sm is calculated as trivalent, with its 4f electrons held in the core, so their moment and levels are left out. Its PAW file is pslibrary's, regenerated with an added f projector that was set by agreement with VASP.", "r²SCAN puts the magnetic metals Cr, Fe and Co too low in energy beside many of their compounds, so one that has been made can seem unstable, most of all where that element is among its competing phases.", "r²SCAN can give a metal moments that are too large, or that the real one lacks, and can choose the wrong order."], "values": {"band_gap_eV": null}, "structure": {"cell": {"a": 12.828, "b": 6.256, "c": 12.137}, "sites": [["Sm", "4c", 0.1971, 0.25, 0], ["Sm", "4d", 0.1901, 0.7179, 0.25], ["Fe", "8e", 0.4003, 0.5479, 0.6453], ["Sb", "4c", 0.4691, 0.25, 0], ["Sb", "4c", 0.7256, 0.25, 0], ["Sb", "4d", 0.2742, 0.2246, 0.25], ["Sb", "4d", 0.4346, 0.5884, 0.25], ["Sb", "8e", 0.003, 0.5148, 0.6233]], "relaxed_in": "r²SCAN", "starting_structure": "a measured one from the Crystallography Open Database"}, "ground_state": {"method": "r²SCAN", "program": "our DFT code", "energy_above_hull_meV_per_atom": 54, "band_gap_eV": 0.0, "magnetic_order_without_4f_moments": "antiferromagnetic"}, "notes_on_the_results": {"notes": ["HSE06 gave no result. By the plan of our DFT code, the quick way to the hybrid's levels needs more memory than this cell's run had here, and no run with more gave a result. Another build or program may need far less."]}, "run_times": {"this_property": ["Our DFT code, check of an input that wasn't run, unfinished: 16 s on 32 vCPUs (Intel Xeon)."]}}